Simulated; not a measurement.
{"series": "Ions by the loss of Cl from NClBrₙ, in the gas", "what_changes": "the number of Br ligands, n", "about": "These values are gathered from the members' own records, and the series may have further members that aren't given here. A pair of members is compared in the methods that have both. The methods disagree on it if two put it in opposite orders, each by more than any stated margin, and it's otherwise too close to tell if one is within that margin. Signs are counted likewise. A percentage is null where the mean size is within the margin. Agreement between methods doesn't show that they're right.", "quantities": [{"quantity": "the threshold at 0 K of dissociative attachment, with the electron on what is lost, in eV", "methods_and_checks": ["A threshold is the least energy that an electron has to bring for the parts at rest, with no barrier or resonance calculated, and a negative one means that the step gives out energy. Single points in PySCF, in a triple-zeta basis with diffuse functions (quadruple zeta for CCSD(T)), on ωB97X-D3(BJ) structures, with a shared spin–orbit shift and, unless the value is vertical, zero-point energy. A member may never have been made. Each ion has the lowest form that any start reached. Other isomers weren't searched for, and may lie lower. Thresholds of attachment aren't checked against measurements."], "members": [{"member": "e⁻ + NCl → N + Cl⁻", "ωB97M-V": -0.75, "PBE0-D3(BJ)": -0.52, "r²SCAN-D4": -0.55, "B2GP-PLYP-D3(BJ)": -0.86, "CCSD(T)": -0.91}, {"member": "e⁻ + NClBr → NBr + Cl⁻", "ωB97M-V": -1.5, "PBE0-D3(BJ)": -1.39, "r²SCAN-D4": -1.45, "B2GP-PLYP-D3(BJ)": -1.53, "CCSD(T)": -1.52}, {"member": "e⁻ + NClBr2 → NBr2 + Cl⁻", "ωB97M-V": -1.95, "PBE0-D3(BJ)": -2.01, "r²SCAN-D4": -2.13, "B2GP-PLYP-D3(BJ)": -1.96, "CCSD(T)": -1.94}], "agreement": {"margin": 0.05, "all methods": {"on_each_member's_sign": {"agree": 3, "disagree": 0}, "on_each_pair's_order": {"agree": 3, "disagree": 0}}, "PBE0-D3(BJ) against ωB97M-V": {"on_each_member's_sign": {"agree": 3, "disagree": 0}, "on_each_pair's_order": {"agree": 3, "disagree": 0}, "mean_difference": 0.0933, "mean_absolute_difference_as_percent_of_the_mean_size": 9.5, "mean_absolute_difference_in_changes_between_members_as_percent_of_their_mean_size": 24.2}, "r²SCAN-D4 against ωB97M-V": {"on_each_member's_sign": {"agree": 3, "disagree": 0}, "on_each_pair's_order": {"agree": 3, "disagree": 0}, "mean_difference": 0.0233, "mean_absolute_difference_as_percent_of_the_mean_size": 10.2, "mean_absolute_difference_in_changes_between_members_as_percent_of_their_mean_size": 31.7}, "B2GP-PLYP-D3(BJ) against ωB97M-V": {"on_each_member's_sign": {"agree": 3, "disagree": 0}, "on_each_pair's_order": {"agree": 3, "disagree": 0}, "mean_difference": -0.05, "mean_absolute_difference_as_percent_of_the_mean_size": 3.6, "mean_absolute_difference_in_changes_between_members_as_percent_of_their_mean_size": 8.3}, "CCSD(T) against ωB97M-V": {"on_each_member's_sign": {"agree": 3, "disagree": 0}, "on_each_pair's_order": {"agree": 3, "disagree": 0}, "mean_difference": -0.0567, "mean_absolute_difference_as_percent_of_the_mean_size": 4.5, "mean_absolute_difference_in_changes_between_members_as_percent_of_their_mean_size": 14.2}}}, {"quantity": "the threshold at 0 K of dissociative ionisation, in eV", "methods_and_checks": ["A threshold is the least energy that an electron has to bring for the parts at rest, with no barrier or resonance calculated, and a negative one means that the step gives out energy. Single points in PySCF, in a triple-zeta basis with diffuse functions (quadruple zeta for CCSD(T)), on ωB97X-D3(BJ) structures, with a shared spin–orbit shift and, unless the value is vertical, zero-point energy. A member may never have been made. Each ion has the lowest form that any start reached. Other isomers weren't searched for, and may lie lower. The check that follows covers only the members that are marked as within it. On 16 measured thresholds of dissociative ionisation (of halomethanes, three hydrides and three carbonyls), ωB97M-V is off by a mean of 0.25 eV (2.1%), which passes the limit of 3% that was set beforehand, as do its trends."], "members": [{"member": "e⁻ + NCl → N⁺ + Cl + 2 e⁻", "ωB97M-V": 17.36, "PBE0-D3(BJ)": 17.7, "r²SCAN-D4": 17.82, "B2GP-PLYP-D3(BJ)": 17.15, "CCSD(T)": 17.11}, {"member": "e⁻ + NClBr → NBr⁺ + Cl + 2 e⁻", "note": "In the reference determinant of B2GP-PLYP-D3(BJ), NBr⁺ is a mixture of spins (⟨S²⟩ is 1.01, against 0.75 for a pure doublet), which makes B2GP-PLYP-D3(BJ) less sure.", "ωB97M-V": 12.56, "PBE0-D3(BJ)": 12.74, "r²SCAN-D4": 12.74, "B2GP-PLYP-D3(BJ)": 12.59, "CCSD(T)": 12.34}, {"member": "e⁻ + NClBr2 → NBr2⁺ + Cl + 2 e⁻", "ωB97M-V": 11.23, "PBE0-D3(BJ)": 11.14, "r²SCAN-D4": 11.01, "B2GP-PLYP-D3(BJ)": 11.02, "CCSD(T)": 11.1}], "agreement": {"margin": 0.05, "all methods": {"on_each_member's_sign": {"agree": 3, "disagree": 0}, "on_each_pair's_order": {"agree": 3, "disagree": 0}}, "PBE0-D3(BJ) against ωB97M-V": {"on_each_member's_sign": {"agree": 3, "disagree": 0}, "on_each_pair's_order": {"agree": 3, "disagree": 0}, "mean_difference": 0.143, "mean_absolute_difference_as_percent_of_the_mean_size": 1.5, "mean_absolute_difference_in_changes_between_members_as_percent_of_their_mean_size": 7.0}, "r²SCAN-D4 against ωB97M-V": {"on_each_member's_sign": {"agree": 3, "disagree": 0}, "on_each_pair's_order": {"agree": 3, "disagree": 0}, "mean_difference": 0.14, "mean_absolute_difference_as_percent_of_the_mean_size": 2.1, "mean_absolute_difference_in_changes_between_members_as_percent_of_their_mean_size": 11.1}, "B2GP-PLYP-D3(BJ) against ωB97M-V": {"on_each_member's_sign": {"agree": 3, "disagree": 0}, "on_each_pair's_order": {"agree": 3, "disagree": 0}, "mean_difference": -0.13, "mean_absolute_difference_as_percent_of_the_mean_size": 1.1, "mean_absolute_difference_in_changes_between_members_as_percent_of_their_mean_size": 3.9}, "CCSD(T) against ωB97M-V": {"on_each_member's_sign": {"agree": 3, "disagree": 0}, "on_each_pair's_order": {"agree": 3, "disagree": 0}, "mean_difference": -0.2, "mean_absolute_difference_as_percent_of_the_mean_size": 1.5, "mean_absolute_difference_in_changes_between_members_as_percent_of_their_mean_size": 2.0}}}, {"quantity": "the threshold at 0 K of dissociative attachment, with the electron on what remains, in eV", "methods_and_checks": ["A threshold is the least energy that an electron has to bring for the parts at rest, with no barrier or resonance calculated, and a negative one means that the step gives out energy. Single points in PySCF, in a triple-zeta basis with diffuse functions (quadruple zeta for CCSD(T)), on ωB97X-D3(BJ) structures, with a shared spin–orbit shift and, unless the value is vertical, zero-point energy. A member may never have been made. Each ion has the lowest form that any start reached. Other isomers weren't searched for, and may lie lower. Thresholds of attachment aren't checked against measurements."], "members": [{"member": "e⁻ + NClBr → NBr⁻ (as loosely held pieces) + Cl", "note": "NBr⁻ has 1 stretched or broken N–Br bond (2.95 Å). Without the long bond, its pieces are N (Hirshfeld charge -0.15) and Br (Hirshfeld charge -0.85). So this value isn't comparable with an intact ion's.", "ωB97M-V": 0.84, "PBE0-D3(BJ)": 1.04, "r²SCAN-D4": 0.97, "B2GP-PLYP-D3(BJ)": 0.7, "CCSD(T)": 0.68}, {"member": "e⁻ + NClBr2 → NBr2⁻ (as loosely held pieces) + Cl", "note": "NBr2⁻ has 1 stretched or broken N–Br bond (4.89 Å). Without the long bond, its pieces are NBr (Hirshfeld charge -0.16) and Br (Hirshfeld charge -0.83). So this value isn't comparable with an intact ion's.", "ωB97M-V": -0.67, "PBE0-D3(BJ)": -0.76, "r²SCAN-D4": -0.89, "B2GP-PLYP-D3(BJ)": -0.75, "CCSD(T)": -0.72}], "agreement": {"margin": 0.05, "all methods": {"on_each_member's_sign": {"agree": 2, "disagree": 0}, "on_each_pair's_order": {"agree": 1, "disagree": 0}}, "PBE0-D3(BJ) against ωB97M-V": {"on_each_member's_sign": {"agree": 2, "disagree": 0}, "on_each_pair's_order": {"agree": 1, "disagree": 0}, "mean_difference": 0.055, "mean_absolute_difference_as_percent_of_the_mean_size": 19.2, "mean_absolute_difference_in_changes_between_members_as_percent_of_their_mean_size": 19.2}, "r²SCAN-D4 against ωB97M-V": {"on_each_member's_sign": {"agree": 2, "disagree": 0}, "on_each_pair's_order": {"agree": 1, "disagree": 0}, "mean_difference": -0.045, "mean_absolute_difference_as_percent_of_the_mean_size": 23.2, "mean_absolute_difference_in_changes_between_members_as_percent_of_their_mean_size": 23.2}, "B2GP-PLYP-D3(BJ) against ωB97M-V": {"on_each_member's_sign": {"agree": 2, "disagree": 0}, "on_each_pair's_order": {"agree": 1, "disagree": 0}, "mean_difference": -0.11, "mean_absolute_difference_as_percent_of_the_mean_size": 14.6, "mean_absolute_difference_in_changes_between_members_as_percent_of_their_mean_size": 4.0}, "CCSD(T) against ωB97M-V": {"on_each_member's_sign": {"agree": 2, "disagree": 0}, "on_each_pair's_order": {"agree": 1, "disagree": 0}, "mean_difference": -0.105, "mean_absolute_difference_as_percent_of_the_mean_size": 13.9, "mean_absolute_difference_in_changes_between_members_as_percent_of_their_mean_size": 7.3}}}]}